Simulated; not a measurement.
{"formula": "Ba2SrO3", "space_group": "P-3m1", "property": "Seebeck coefficient against doping and temperature", "of": {"carriers": "electrons"}, "method": {"name": "Boltzmann equation at a constant relaxation time, on HSE06's bands with spin–orbit coupling, as our own script fitted them to its levels and r²SCAN's", "program": "The DFT code and BoltzTraP2 26.3.1", "known_error": "In our only tests with gaps over 1 eV in r²SCAN, on three oxides and TiCoSb, whose gaps reach 2.2 eV, it fell short of all 14 measured coefficients, typically by a third. Our checks add no k-points between the lines that a note describes, so a value can occasionally be off by several times what they show, above all where many bands cross near an edge, as in a supercell."}, "notes": ["Each mass is that of one parabolic band with as many electrons and the same conductivity or Seebeck coefficient.", "The values without an axis are for grains of all orientations side by side.", "While one sign of carrier conducts, the coefficient depends on how the relaxation time changes with energy, and not on its length. The second set of values has scattering in proportion to the density of states, which in doped crystals missed measurements by more, nearly always falling short, and sometimes had the wrong sign.", "The highest power factor is sought among the dopings of 10¹⁷ to 10²¹ per cm³ that give the coefficient the carriers' own sign, and leave the Fermi level within 0.5 eV of the gap.", "Doping only moves the Fermi level in the static crystal's bands, which is crude at 10²¹ per cm³. Phonon drag and polarons are left out, and whether the crystal can be so doped or so heated isn't calculated.", "The remaining notes are on the crystal's structure and ground state.", "The gap in r²SCAN is typically 20 to 30% too narrow, by our tests."], "structure": {"cell": {"a": 3.822, "c": 9.419}, "sites": [["Ba", "2d", "1/3", "2/3", 0.3265], ["Sr", "1a", 0, 0, 0], ["O", "1b", 0, 0, 0.5], ["O", "2d", "1/3", "2/3", 0.8467]], "relaxed_in": "r²SCAN", "starting_structure": "a calculated one from the Open Quantum Materials Database"}, "values": {"net_doping_per_cm3": [1e+18, 1e+19, 1e+20, 1e+21], "seebeck_coefficient_microvolt_per_K": {"300 K": [-517, -320, -141, -36], "600 K": [-606, -409, -217, -70], "900 K": [-658, -460, -266, -99]}, "seebeck_coefficient_with_scattering_by_density_of_states_microvolt_per_K": {"300 K": [-473, -278, -107, -21], "600 K": [-561, -364, -176, -43], "900 K": [-612, -414, -221, -65]}, "seebeck_coefficient_by_axis_microvolt_per_K": {"a": {"300 K": [-517, -321, -141, -37], "600 K": [-607, -410, -218, -73], "900 K": [-661, -463, -268, -104]}, "c": {"300 K": [-516, -320, -140, -34], "600 K": [-604, -406, -215, -63], "900 K": [-653, -455, -260, -85]}}, "conductivity_over_relaxation_time_1e18_per_ohm_m_s": {"300 K": [0.054, 0.54, 5.4, 51], "600 K": [0.053, 0.53, 5.3, 50], "900 K": [0.052, 0.52, 5.2, 49]}, "conductivity_over_relaxation_time_by_axis_1e18_per_ohm_m_s": {"a": {"300 K": [0.057, 0.57, 5.6, 54], "600 K": [0.056, 0.56, 5.6, 54], "900 K": [0.055, 0.55, 5.5, 53]}, "c": {"300 K": [0.05, 0.5, 4.9, 45], "600 K": [0.048, 0.48, 4.8, 43], "900 K": [0.047, 0.47, 4.6, 41]}}, "fermi_level_above_the_conduction_band_bottom_eV": {"300 K": [-0.09, -0.03, 0.05, 0.29], "600 K": [-0.24, -0.12, 0.02, 0.28], "900 K": [-0.4, -0.22, -0.03, 0.27]}, "conductivity_mass_in_electron_masses": {"300 K": [0.52, 0.52, 0.52, 0.56], "600 K": [0.53, 0.53, 0.53, 0.56], "900 K": [0.54, 0.54, 0.54, 0.57]}, "seebeck_mass_in_electron_masses": {"300 K": [1.2, 1.2, 1.2, 1.2], "600 K": [1.2, 1.2, 1.2, 1.2], "900 K": [1.2, 1.2, 1.2, 1.2]}, "highest_power_factor_over_relaxation_time_1e10_W_per_m_K2_s": {"300 K": 11, "600 K": 29, "900 K": 52}, "doping_at_that_power_factor_per_cm3": {"300 K": 1e+20, "600 K": 3e+20, "900 K": 5e+20}, "seebeck_coefficient_at_that_power_factor_microvolt_per_K": {"300 K": -133, "600 K": -133, "900 K": -140}, "gap_of_these_bands_eV": 3.68}, "ground_state": {"method": "r²SCAN", "program": "dft", "energy_above_hull_meV_per_atom": 21, "magnetic_order": "none"}, "notes_on_the_results": {"notes": ["The bands are r²SCAN's, corrected by a fit to HSE06's own levels at 58 k-points. Near the edges the fit misses a point that is left out of it by about 2 meV, on average.", "The bands have a gap of 3.68 eV, against a gap of 2.73 eV in r²SCAN with spin–orbit coupling.", "Within 0.3 eV of their bottom, the conduction bands have minima at M (3 valleys). Valleys with a barrier of under 15 meV between them count as one. Where two bands cross, the interpolation can make the crossing look like a valley.", "The sums count the calculated bands' states within 1.2 eV of the band edges, with BoltzTraP2's limit on the Fermi function's argument (fd._FD_XMAX) set to 60. For the second set, our script finds the mean squared velocity at each energy in bins of 0.005 meV, on up to eight randomly shifted k-meshes.", "BoltzTraP2 interpolated the bands from 447 k-points that symmetry leaves distinct, and misses further points near the edges by about 1 meV. The crystal's lattice planes lie up to 9.4 Å apart, so each k-point near a band edge was put on a line of 16 across the zone, at right angles to those planes. As a check, the sums were repeated with lines of half as many, and with a Fourier series that is smoother from one line to the next, each time with other random shifts. That changes the given tables of Seebeck coefficients and conductivities by 1% or less, with a coefficient's size taken as at least 86 μV/K and at most 500."]}, "run_times": {"this_property": ["r²SCAN+SOC single point with band energies, 2 runs (6 atoms, 72 k-points): 9 s (bands at 50 k-points) and 11 s (bands at 100 k-points) on 16 vCPUs (AMD EPYC).", "r²SCAN+SOC single point with band energies, 3 runs (6 atoms, 72 k-points): from 9 s (bands at 4 k-points) to 16 s (bands at 34 k-points) on 4 vCPUs (AMD EPYC), summing to 39 s.", "Gaussian-process model of a hybrid's correction to the bands, 3 runs: 2 s each on 4 vCPUs (AMD EPYC), summing to 6 s.", "HSE06+SOC single point with band energies, 2 runs (6 atoms, 50 k-points, light settings): 42 s (bands at 20 k-points) and 62 s (bands at 28 k-points) on 16 vCPUs (AMD EPYC).", "r²SCAN+SOC single point with band energies, 2 runs (6 atoms, 72 k-points): 12 s (bands at 146 k-points) and 19 s (bands at 147 k-points) on 16 vCPUs (Intel Xeon).", "BoltzTraP2, band interpolation and Boltzmann transport, 3 runs (6 atoms, 9 bands): from 19 s (447 irreducible k-points) to 23 s (279 irreducible k-points) on 4 vCPUs (AMD EPYC), summing to 65 s.", "BoltzTraP2, band interpolation and search for valleys (6 atoms, 9 bands, 160 irreducible k-points): 5 s on 4 vCPUs (AMD EPYC).", "Together these used 49 vCPU-minutes."]}}